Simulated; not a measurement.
{"formula": "Ti3Fe2Ga3", "space_group": "P-62m", "property": "magnetocrystalline anisotropy and orbital moments", "method": {"name": "r²SCAN with spin–orbit coupling, in the projected form, by second variation, summed by tetrahedra, without the spins' canting", "program": "dft", "known_error": "On 20 ferromagnetic metals in our tests, given their measured structures and orders, it had the measured easy direction for 16 and the anisotropy constant within a factor of two for 10, but another order can reverse its sign. r²SCAN has no unique form for spins that can tilt. On 60 random magnets with small cells, in the DFT code but with smearing, older PAW data and coarser k-meshes, the spin–orbit part in its multicollinear form, which we trust less, differed from the projected form's by a median of 21%, and had the other sign for 6."}, "notes": ["The anisotropy is for 0 K, and includes the dipolar energy. We haven't tested the orbital moments against measurements.", "The remaining notes are on the crystal's structure and ground state.", "r²SCAN puts the magnetic metals Cr, Fe and Co too low in energy beside many of their compounds, so one that has been made can seem unstable, most of all where that element is among its competing phases.", "r²SCAN can give a metal moments that are too large, or that the real one lacks, and can choose the wrong order."], "caution": "Some of these results are doubtful; see the notes after them.", "values": {"anisotropy_constant_MJ_per_m3": 0.0016, "anisotropy_energy_meV_per_magnetic_atom": 0.0006, "easy_axis": "c", "direction_is_clear_of_the_k_point_error": false, "spin_magnetisation_T": 0.18, "orbital_moments_μB": {"spins along c": {"Ti": -0.014, "Fe": 0.057}, "spins along a": {"Ti": -0.012, "Fe": 0.05}}}, "structure": {"cell": {"a": 6.645, "c": 3.067}, "sites": [["Ti", "3f", 0.4202, 0, 0], ["Fe", "2d", "1/3", "2/3", 0.5], ["Ga", "3g", 0.7652, 0, 0.5]], "relaxed_in": "r²SCAN", "starting_structure": "a calculated one, made by putting other elements into a structure from the Materials Project or the Crystallography Open Database and relaxing it with the learned potential PET-OMat"}, "ground_state": {"method": "r²SCAN", "program": "dft", "energy_above_hull_meV_per_atom": 88, "magnetic_order": "ferrimagnetic"}, "notes_on_the_results": {"notes": ["Spin–orbit coupling is added to the collinear state by second variation. In r²SCAN the spin moments within atomic spheres are Ti −0.51, Fe 1.88, Ga 0.04 μB. The magnetic atoms are taken to be those of Fe.", "The easy axis comes out as c. Spins at right angles to it, along a, cost 0.0006 meV per magnetic atom more, so K = 0.002 MJ/m³, to within about 0.044 from the k-points and how they are summed. K is too near its error, so which direction is easier isn't settled.", "In meV per magnetic atom, the energy along a less that along c is made of −0.0109 from spin–orbit coupling in second variation with smearing, +0.0067 from removing the smearing and +0.0049 from the dipolar fields between the atoms (without a sample's shape). Half the change in each element's spin–orbit energy is Ti +0.0126, Fe −0.0525, Ga +0.0347. That splits what two elements cause together equally between them, and would add up to the first part if second order were exact. The shares leave out what removing the smearing adds, so they are at best a rough guide to which element causes the anisotropy.", "Orbital moments are means over a site's atoms, projected on orthogonalised (Löwdin) atomic orbitals, in second variation, and positive where parallel to the atom's spin.", "The anisotropy field 2|K|/M would be 0.0221 T and the hardness 0.25, but no field, magnetic hardness or energy product is given as a value, since K's sign isn't settled.", "The elements' parts nearly cancel, so second variation may be far off a self-consistent result.", "The dipolar part is summed over the spin density of the run without spin–orbit coupling. It leaves out each atom's field on itself, taking an atom to be all the points that lie nearest to it. With touching spheres as the atoms, it would be +0.0024 meV per magnetic atom, in place of +0.0049.", "In its projected form, r²SCAN sees the spin density only along the direction that is being tested, so a tilt of the spins away from that direction has no exchange field. Symmetry lets the spins cant when they lie along some of these directions. The projected form leaves out the energy of that canting, which can exceed the whole anisotropy, and reverse its sign.", "By the DFT code's own check, second variation's spin–orbit part may be off even in sign, through terms of higher order in the coupling or too coarse a k-mesh.", "The finest k-mesh has 3,456 points. The directions' energies are summed on it by tetrahedra, which have no smearing but converge more slowly with the k-mesh. The density, the spin and orbital moments and the elements' shares have a Gaussian smearing of 0.1 eV. The PAW data and the cutoff, of 561 eV, are the defaults of the DFT code."]}, "run_times": {"this_property": ["r²SCAN single point (8 atoms, 432 k-points, spin-polarised): 42 s on 4 vCPUs (Intel Xeon).", "NumPy and SciPy, dipolar sum over the spin density: 6 s on 4 vCPUs (Intel Xeon).", "r²SCAN single point with force-theorem magnetic anisotropy, continued from the converged state (8 atoms, 432 k-points, 3,456-point k-mesh for the non-self-consistent bands, spin-polarised): 5.9 min on 4 vCPUs (Intel Xeon).", "Together these used 27 vCPU-minutes."]}}